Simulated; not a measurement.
{"formula": "MnPt4Al3", "space_group": "R-3m", "property": "relaxed structure and formation energy", "method": {"name": "r²SCAN", "program": "our DFT code", "known_error": "On magnetic metals in our tests, it missed measured formation enthalpies by 0.08 eV per atom and volumes by 2% on average. Its competing phases and elements may have used any of our builds. Put on one zero, their energies agreed within 0.13 meV per atom in nine of ten, but about one magnetic run in fifty ended in another state."}, "notes": ["A learned potential took the relaxation's first steps, and DFT finished it. No distortion of lower symmetry was looked for, except any that an order of spins or orbitals brings, so the crystal may be unstable against one.", "The values with spin–orbit coupling rest on a further run, with no atom moved and the spins started along c. All the others leave it out. In our tests on six compounds, our DFT code and VASP differed by 0.01 eV per atom on average in the coupling's effect on the formation energy.", "The hull is built from a list of measured and predicted phases of these elements, in the same method. Most of those were relaxed by a learned potential and then loosely by DFT, which in a few left the potential's cell as it was.", "In our tests the cohesive energies of 22 transition metals missed by 0.4 eV per atom on average, and a compound carries its elements' errors in proportion.", "The states at the Fermi level are averaged over about 0.1 eV.", "A label such as Pt1 counts that element's sites, in the structure's order.", "The formation energy is relative to antiferromagnetic δ-Mn (lower in r²SCAN than its usual form), fcc Pt and fcc Al.", "Our list of phases has no other structure of this formula, so none was compared.", "r²SCAN can give a metal moments that are too large, or that the real one lacks, and can choose the wrong order."], "caution": "Some of these results are doubtful; see the notes after them.", "values": {"formation_energy_eV_per_atom": -0.941, "energy_above_hull_meV_per_atom": 81, "cohesive_energy_eV_per_atom": 5.53, "band_gap_eV": 0.0, "states_at_fermi_level_per_eV_per_atom": 0.28, "unenhanced_sommerfeld_coefficient_mJ_per_K2_per_mol_of_atoms": 0.67, "density_g_per_cm3": 13.0, "volume_Å3_per_atom": 14.62, "magnetic_order": "ferromagnetic", "kind_of_order_is_decided_in_this_method": false, "net_moment_μB_per_formula_unit": 4.4, "formation_energy_with_spin_orbit_eV_per_atom": -0.909, "band_gap_with_spin_orbit_eV": 0.0, "states_at_fermi_level_with_spin_orbit_per_eV_per_atom": 0.3, "dimensions_of_bonding": 3, "is_polar": false, "nearest_neighbours_Å": {"Pt–Al": 2.49, "Mn–Pt": 2.74}, "neighbours": {"Mn": "8 Pt (6 at 2.74 and 2 at 2.80 Å) and 6 Al at 3.02 Å", "Pt1": "7 Al (3 at 2.63, 1 at 2.72 and 3 at 2.73 Å), 1 Mn at 2.80 Å and 6 Pt (3 at 2.98 and 3 at 3.01 Å)", "Pt2": "5 Al (1 at 2.49, 3 at 2.57 and 1 at 2.81 Å), 3 Mn at 2.74 Å and 3 Pt at 3.01 Å", "Al1": "8 Pt (2 at 2.49 and 6 at 2.63 Å) [cube]", "Al2": "8 Pt at 2.57 to 2.81 Å and 3 Mn at 3.02 Å"}, "shortest_distances_of_other_pairs_Å": {"Al–Al": 3.14}, "lowest_mixture_of_other_formulas": [{"formula": "PtAl", "space_group": "P2_13", "share_of_atoms": 0.75, "formation_energy_eV_per_atom": -1.11, "structure_is_from": "the Materials Project"}, {"formula": "MnPt", "space_group": "P4/mmm", "share_of_atoms": 0.25, "formation_energy_eV_per_atom": -0.76, "structure_is_from": "the Materials Project"}], "energy_above_that_mixture_meV_per_atom": 81}, "structure": {"cell": {"a": 4.327, "c": 21.642}, "sites": [["Mn", "3a", 0, 0, 0], ["Pt", "6c", 0, 0, 0.1292], ["Pt", "6c", 0, 0, 0.3849], ["Al", "3b", 0, 0, 0.5], ["Al", "6c", 0, 0, 0.2548]], "relaxed_in": "r²SCAN", "before_relaxation": {"source": "a calculated one from the Alexandria database", "space_group": "R-3m", "cell": {"a": 4.357, "c": 21.687}, "sites": [["Mn", "3a", 0, 0, 0], ["Pt", "6c", 0, 0, 0.1287], ["Pt", "6c", 0, 0, 0.3839], ["Al", "3b", 0, 0, 0.5], ["Al", "6c", 0, 0, 0.2554]]}}, "notes_on_the_results": {"notes": ["The magnetic order is undecided, since the lowest states are too close to rank with confidence.", "A non-collinear magnetic order, of which none was calculated, is likely to be lower."]}, "run_times": {"relaxation_and_ground_state": ["The learned potential PET-OMat, first guess at the structure, which DFT may not use (8 atoms): 12 s on 4 vCPUs (AMD EPYC).", "Our DFT code, r²SCAN single point, 3 runs (spin-polarised): from 10 s (8 atoms, 108 k-points) to 21 s (16 atoms, 128 k-points, light settings) on 4 vCPUs (Intel Xeon), summing to 45 s.", "Our DFT code, r²SCAN single point, 6 runs (spin-polarised): from 5 s (16 atoms, 128 k-points, light settings) to 72 s (32 atoms, 64 k-points, light settings) on 16 vCPUs, summing to 3.0 min.", "Our DFT code, r²SCAN relaxation, 4 runs (spin-polarised): from 8 s (8 atoms, 864 k-points, 5 steps) to 32 s (16 atoms, 160 k-points, 6 steps) on 16 vCPUs, summing to 72 s.", "Our DFT code, r²SCAN single point with band energies (8 atoms, 864 k-points, bands at 229 k-points, spin-polarised): 8 s on 16 vCPUs (AMD EPYC).", "Our DFT code, r²SCAN single point with density of states (8 atoms, 196 k-points, 1,568-point k-mesh for the density of states, spin-polarised): 17 s on 16 vCPUs (Intel Xeon).", "Our DFT code, r²SCAN+SOC single point with density of states (8 atoms, 196 k-points, 1,568-point k-mesh for the density of states): 29 s on 16 vCPUs (Intel Xeon).", "Together these used 85 vCPU-minutes."]}}